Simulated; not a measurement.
{"material": "amorphous SiO₂/largely crystalline HfO₂ with an oxide layer of 75% Ti and 25% Pr", "family": "dipole layers between amorphous silica and largely crystalline hafnia", "design": {"dopant": "Ti", "codopant": "Pr", "share": 25}, "added_cations_1e14_per_cm2": {"Pr": 1.81, "Ti": 5.44}, "method": "Learned potentials made this structure. NEP89 quenched the two films, and PET-MAD relaxed them, and then, with every mass set to 25 u, melted the middle of the stack at 5000 K, held it at 3200 K for 4.5 ps, cooled it to 1400 K in 9 ps and then to 100 K, and relaxed it. r²SCAN in our DFT code at 500 eV (PAW, Γ point, dipole correction) then relaxed it for up to 12 steps, towards 0.12 eV/Å. Atoms tagged 0 stayed where the potentials put them, and those tagged 2 moved as one body. The undoped stacks' and crystalline oxides' values were calculated beforehand in our DFT code, with the same PAW files. A threshold shift is the vacuum step of a blank, which is the same stack with a layer of HfO₂, less this stack's. The learned potential is poor for open 4f shells, so it melted La in place of Pr, and only the DFT relaxation tells the two apart. There Pr is trivalent, with its 4f electrons held in the core, so their levels are left out of the gap.", "check_against_measurements": "This method missed its check: for six elements, differences between mean shifts were 0.32 V off, where 0.25 was allowed and predicting no change gives 0.44. That supports a large change's direction, and not its size. The other quantities are unchecked. No measured shift was compared for Pr. Measured with Ti alone, in other stacks: about +0.25 V for 1 nm of its oxide (Maeng et al., Applied Physics Letters 96, 082905, 2010).", "limits": "There is no silicon channel, gate metal or fixed charge, and the layer was put at the interface by hand. The potentials have no explicit long-range electrostatics. PET-MAD's energies favour large dipoles more than r²SCAN's do, so it probably exaggerates differences between layers. The slab's free faces can set its gap. The melt's height is fixed by an assumed volume for each oxide, which the added thickness mostly repeats.", "note": "This is one small glass. Its step scatters from glass to glass by 0.6 to 1.2 V, depending on the layer, so only the mean of many is a prediction. A state's shares are as our DFT code divides it among the atoms, and another division would give other shares.", "caution": "Some of these results are doubtful; see the notes after them.", "zero_of_the_shifts": "The blank only adds HfO₂ to HfO₂, which should shift nothing, yet its vacuum step lies 0.26 ± 0.05 V from that of the stack with no layer, for an unknown cause. So the zero of these shifts is unsure by about that much, and those from the blank were mostly more negative than the measured ones. This layer's mean shift is negative from the blank and positive from the stack with no layer, so the calculation doesn't show which way it moves a threshold.", "threshold_shift_of_all_cells_V": {"mean": -0.144, "standard_error": 0.068, "cells": 127, "mean_from_the_stack_with_no_layer": 0.122}, "r2SCAN": {"vacuum_step_hafnia_less_silica_eV": -0.41, "slab_gap_eV": 3.057, "highest_filled_state_shares": {"O": 0.95, "Si": 0.0, "Hf": 0.05, "Ti": 0.0, "Pr": 0.0}, "lowest_empty_state_shares": {"O": 0.2, "Si": 0.01, "Hf": 0.04, "Ti": 0.75, "Pr": 0.0}, "threshold_shift_V": -1.013, "largest_force_left_eV_per_angstrom": 0.116, "dopants": {"Pr": {"effective_coordination_number": 5.36, "oxygen_bond_angstrom": 2.345, "share_of_its_oxygens_on_Si": 0.7, "share_of_its_oxygens_on_Hf": 0.3}, "Ti": {"effective_coordination_number": 4.18, "oxygen_bond_angstrom": 1.861, "share_of_its_oxygens_on_Si": 0.39, "share_of_its_oxygens_on_Hf": 0.68}}, "Si_O_Si_bridges": 39, "oxygens_on_one_Si": 18, "O_O_bonds": 0}, "structure_from_the_learned_potentials": {"cell_angstrom": [10.5, 10.5, 29.0], "elements": "O O Si O O O O O O Si Si O Si Si Si O O O Si O O O Si O O O Si Si O O Si O O O Si O Si O O Si O O O O O Si O Si O Si Si O O Si Si Si O O O O O Si O O O O Si Si O O O O Hf Hf O Hf O O Hf O Hf O O Hf Hf O Hf O Hf O O O O O O Hf O O O O O Hf O Hf O O Hf Hf O O Hf O O O O O O O O O Hf O O O O Hf O O Hf Hf Hf O O Hf O Hf Hf O O O O O Hf O Ti O O O Ti O Ti Ti O Ti Ti O O O O O O Pr O O O O Pr", "tags": "10000100011111010100010000011110100100011101110110011100100100010010101011121212111122212122221111112211112121212221212212112212111122222222112211111111111111111111111", "positions_angstrom": [[5.259, 4.083, 10.196], [2.27, 1.735, 8.428], [4.449, 5.534, 6.231], [8.019, 7.15, 5.238], [8.524, 3.012, 6.463], [8.962, 4.122, 11.191], [5.318, 6.712, 5.49], [0.569, 9.319, 8.678], [6.514, 10.289, 7.728], [2.978, 0.821, 9.581], [9.186, 4.203, 12.79], [5.922, 8.832, 9.922], [0.745, 4.88, 16.652], [4.96, 9.846, 14.222], [6.81, 8.898, 8.546], [1.066, 1.547, 12.968], [5.598, 1.404, 5.866], [8.36, 9.009, 9.193], [6.651, 0.181, 6.13], [6.735, 7.722, 7.436], [9.37, 0.597, 7.882], [0.612, 3.51, 15.814], [8.494, 4.187, 7.575], [1.124, 5.967, 8.354], [9.398, 8.479, 6.929], [2.342, 7.92, 7.207], [1.857, 1.486, 6.841], [10.054, 3.472, 10.146], [4.241, 1.578, 10.27], [5.461, 5.388, 13.573], [0.581, 0.965, 11.498], [7.057, 4.287, 8.276], [4.032, 3.393, 12.345], [2.818, 5.676, 6.137], [5.484, 4.293, 8.62], [3.753, 3.947, 14.884], [4.62, 2.615, 6.363], [8.17, 0.663, 5.694], [8.886, 5.684, 7.159], [5.65, 8.566, 11.573], [1.919, 8.05, 12.362], [7.057, 8.17, 12.216], [1.88, 10.378, 6.609], [2.559, 6.278, 10.481], [0.225, 4.191, 13.24], [1.141, 5.756, 9.944], [4.791, 5.529, 7.826], [2.969, 6.944, 11.9], [4.483, 7.463, 11.643], [1.972, 9.331, 7.842], [1.638, 6.504, 6.887], [10.187, 1.931, 10.584], [10.264, 10.133, 11.833], [4.018, 4.619, 13.432], [9.27, 1.555, 6.559], [6.573, 7.714, 5.816], [10.36, 6.48, 10.536], [0.367, 1.914, 6.282], [4.869, 4.063, 5.631], [6.278, 2.193, 11.854], [4.868, 2.918, 7.965], [9.285, 6.987, 6.277], [3.149, 9.836, 8.834], [6.088, 8.892, 14.88], [9.59, 3.572, 8.603], [6.321, 9.27, 5.344], [4.935, 2.78, 11.14], [9.541, 9.507, 8.185], [1.967, 0.567, 10.795], [3.066, 2.214, 6.044], [1.007, 4.157, 10.261], [0.346, 6.641, 5.886], [3.153, 1.622, 18.209], [5.127, 3.993, 19.615], [9.862, 0.484, 20.22], [3.137, 0.616, 22.224], [1.257, 1.927, 19.011], [8.387, 9.708, 21.746], [4.951, 9.666, 19.617], [6.636, 7.303, 23.759], [10.179, 10.479, 16.878], [8.832, 2.725, 13.532], [10.423, 5.67, 20.134], [6.967, 1.8, 13.643], [10.137, 5.864, 22.236], [3.133, 4.49, 23.709], [8.39, 3.199, 23.332], [5.26, 0.97, 14.598], [4.888, 8.451, 23.33], [9.389, 8.262, 13.836], [1.388, 6.98, 21.943], [4.886, 1.735, 21.939], [4.887, 6.982, 21.941], [3.135, 9.74, 23.692], [10.258, 9.104, 18.67], [8.291, 9.552, 19.446], [1.715, 10.469, 17.716], [3.177, 0.348, 20.065], [0.884, 8.933, 16.037], [8.489, 7.156, 18.456], [10.135, 7.302, 23.758], [3.137, 5.863, 22.236], [6.634, 2.797, 20.006], [10.314, 7.435, 17.23], [3.329, 3.08, 19.704], [7.856, 3.684, 18.012], [6.636, 5.866, 22.233], [1.3, 3.933, 19.718], [10.141, 2.05, 23.752], [10.343, 0.993, 15.246], [8.387, 8.454, 23.331], [4.374, 7.612, 17.159], [8.392, 4.458, 21.753], [1.391, 1.734, 21.934], [1.382, 9.706, 21.745], [6.52, 8.687, 18.722], [6.639, 9.746, 23.702], [4.244, 10.329, 17.814], [4.892, 9.707, 21.746], [10.142, 4.492, 23.71], [1.145, 10.401, 19.671], [3.137, 2.046, 23.759], [8.868, 8.958, 16.361], [3.935, 7.972, 19.669], [4.882, 4.456, 21.753], [4.886, 3.199, 23.334], [1.813, 7.597, 18.0], [6.637, 4.493, 23.704], [2.986, 8.998, 16.802], [6.255, 6.836, 17.912], [8.71, 5.186, 19.254], [2.92, 5.56, 20.134], [8.386, 6.983, 21.942], [10.139, 0.615, 22.226], [6.637, 2.052, 23.755], [1.387, 8.45, 23.33], [6.637, 0.617, 22.227], [3.139, 7.3, 23.762], [10.136, 9.744, 23.701], [8.388, 1.734, 21.939], [9.882, 5.35, 17.483], [3.014, 1.714, 16.162], [1.39, 3.199, 23.332], [1.387, 4.455, 21.751], [7.973, 8.983, 14.662], [3.482, 9.474, 14.847], [8.553, 0.642, 18.064], [9.693, 3.29, 19.644], [8.174, 2.344, 19.087], [1.829, 4.671, 17.874], [6.822, 5.098, 14.683], [3.255, 6.605, 18.681], [8.245, 5.292, 13.517], [0.209, 2.602, 14.278], [4.513, 2.535, 15.78], [4.846, 2.744, 17.588], [7.942, 0.143, 14.035], [0.883, 6.278, 15.866], [6.708, 5.694, 19.832], [4.778, 5.449, 18.234], [2.976, 5.756, 13.022], [1.11, 9.516, 13.788], [5.056, 9.792, 12.568], [6.897, 6.186, 16.129], [6.712, 0.219, 20.11], [6.481, 3.277, 14.972], [9.232, 8.059, 11.517]]}, "structure_after_r2SCAN": {"cell_angstrom": [10.5, 10.5, 29.0], "elements": "O O Si O O O O O O Si Si O Si Si Si O O O Si O O O Si O O O Si Si O O Si O O O Si O Si O O Si O O O O O Si O Si O Si Si O O Si Si Si O O O O O Si O O O O Si Si O O O O Hf Hf O Hf O O Hf O Hf O O Hf Hf O Hf O Hf O O O O O O Hf O O O O O Hf O Hf O O Hf Hf O O Hf O O O O O O O O O Hf O O O O Hf O O Hf Hf Hf O O Hf O Hf Hf O O O O O Hf O Ti O O O Ti O Ti Ti O Ti Ti O O O O O O Pr O O O O Pr", "tags": "10000100011111010100010000011110100100011101110110011100100100010010101011121212111122212122221111112211112121212221212212112212111122222222112211111111111111111111111", "positions_angstrom": [[5.262, 4.064, 10.194], [2.27, 1.735, 8.428], [4.449, 5.534, 6.231], [8.019, 7.15, 5.238], [8.524, 3.012, 6.463], [8.935, 4.035, 11.177], [5.318, 6.712, 5.49], [0.569, 9.319, 8.678], [6.514, 10.289, 7.728], [2.985, 0.813, 9.564], [9.118, 4.015, 12.787], [5.98, 8.742, 9.941], [0.542, 4.583, 16.509], [4.813, 9.638, 14.134], [6.81, 8.898, 8.546], [1.001, 1.299, 12.912], [5.598, 1.404, 5.866], [8.358, 9.009, 9.178], [6.651, 0.181, 6.13], [6.735, 7.722, 7.436], [9.37, 0.597, 7.882], [0.419, 3.158, 15.782], [8.494, 4.187, 7.575], [1.124, 5.967, 8.354], [9.398, 8.479, 6.929], [2.342, 7.92, 7.207], [1.857, 1.486, 6.841], [10.048, 3.409, 10.142], [4.267, 1.541, 10.215], [5.426, 5.156, 13.521], [0.543, 0.834, 11.399], [7.057, 4.287, 8.276], [3.926, 3.291, 12.274], [2.818, 5.676, 6.137], [5.484, 4.293, 8.62], [3.651, 3.76, 14.832], [4.62, 2.615, 6.363], [8.17, 0.663, 5.694], [8.886, 5.684, 7.159], [5.644, 8.429, 11.571], [2.039, 7.999, 12.191], [7.045, 8.076, 12.298], [1.88, 10.378, 6.609], [2.633, 6.098, 10.44], [0.159, 3.933, 13.214], [1.182, 5.646, 9.933], [4.791, 5.529, 7.826], [3.026, 6.813, 11.842], [4.58, 7.239, 11.59], [1.972, 9.331, 7.842], [1.638, 6.504, 6.887], [10.154, 1.853, 10.542], [10.243, 9.97, 11.606], [3.94, 4.475, 13.409], [9.27, 1.555, 6.559], [6.573, 7.714, 5.816], [10.412, 6.339, 10.572], [0.367, 1.914, 6.282], [4.869, 4.063, 5.631], [6.23, 2.135, 11.83], [4.868, 2.918, 7.965], [9.285, 6.987, 6.277], [3.149, 9.836, 8.834], [5.935, 8.66, 14.749], [9.59, 3.572, 8.603], [6.321, 9.27, 5.344], [4.908, 2.746, 11.108], [9.541, 9.507, 8.185], [1.973, 0.545, 10.757], [3.066, 2.214, 6.044], [1.027, 4.044, 10.218], [0.346, 6.641, 5.886], [2.935, 1.221, 18.015], [4.93, 3.579, 19.396], [9.625, 0.043, 20.022], [2.903, 0.159, 22.027], [1.046, 1.543, 18.851], [8.152, 9.25, 21.548], [4.745, 9.238, 19.415], [6.401, 6.845, 23.562], [9.914, 10.114, 16.638], [8.726, 2.509, 13.446], [10.188, 5.244, 19.942], [6.861, 1.583, 13.587], [9.902, 5.406, 22.038], [2.898, 4.032, 23.512], [8.156, 2.742, 23.135], [5.128, 0.749, 14.511], [4.654, 7.993, 23.132], [9.402, 8.114, 13.57], [1.154, 6.522, 21.746], [4.651, 1.277, 21.742], [4.653, 6.524, 21.744], [2.9, 9.282, 23.495], [10.037, 8.782, 18.387], [8.073, 9.135, 19.225], [1.487, 10.154, 17.482], [2.951, -0.116, 19.856], [0.714, 8.594, 15.818], [8.325, 6.894, 18.399], [9.901, 6.844, 23.561], [2.903, 5.405, 22.038], [6.443, 2.384, 19.792], [10.095, 7.128, 17.014], [3.112, 2.692, 19.495], [7.6, 3.366, 17.746], [6.402, 5.409, 22.036], [1.063, 3.534, 19.541], [9.906, 1.592, 23.555], [10.152, 0.692, 15.054], [8.153, 7.996, 23.133], [4.074, 7.153, 16.826], [8.158, 4.001, 21.556], [1.157, 1.276, 21.736], [1.148, 9.248, 21.548], [6.318, 8.394, 18.387], [6.405, 9.288, 23.504], [4.009, 9.914, 17.616], [4.658, 9.249, 21.549], [9.907, 4.034, 23.513], [0.911, 10.02, 19.442], [2.903, 1.589, 23.562], [8.686, 8.562, 16.056], [4.036, 7.39, 19.313], [4.648, 3.998, 21.556], [4.652, 2.741, 23.137], [1.598, 7.302, 17.883], [6.403, 4.035, 23.506], [2.754, 8.611, 16.603], [5.875, 6.519, 17.797], [8.477, 4.864, 19.009], [2.686, 5.185, 19.945], [8.151, 6.525, 21.744], [9.904, 0.157, 22.029], [6.402, 1.595, 23.558], [1.153, 7.992, 23.133], [6.402, 0.159, 22.03], [2.905, 6.842, 23.564], [9.902, 9.286, 23.504], [8.154, 1.276, 21.742], [9.638, 5.051, 17.263], [2.819, 1.466, 15.978], [1.155, 2.741, 23.134], [1.153, 3.997, 21.553], [7.804, 8.669, 14.301], [3.321, 9.262, 14.694], [8.327, 0.28, 17.829], [9.461, 2.926, 19.357], [7.945, 2.003, 18.792], [1.612, 4.415, 17.743], [6.735, 4.811, 14.676], [2.984, 6.109, 18.418], [8.203, 5.082, 13.572], [0.095, 2.32, 14.202], [4.353, 2.264, 15.666], [4.698, 2.314, 17.466], [7.801, -0.113, 13.877], [0.723, 5.953, 15.702], [6.438, 5.297, 19.6], [4.484, 4.98, 17.971], [2.958, 5.673, 13.012], [1.027, 9.341, 13.635], [4.97, 9.647, 12.473], [6.728, 5.885, 16.105], [6.472, -0.233, 19.926], [6.376, 3.002, 14.932], [9.18, 7.959, 11.336]]}, "notes_on_the_results": {"known_limit": "Where our DFT code holds a lanthanide's 4f shell in the core, it uses pslibrary's PAW files with an added f projector. That projector was set by agreement with VASP, so a repeat in VASP isn't wholly independent. "}, "run_times": ["melt and quench of 2 cells with the learned potential PET-MAD, 64 runs (167 atoms): 2,218 to 6,392 s each on 4 vCPUs (AMD EPYC, Intel Xeon).", "r²SCAN relaxation in our DFT code, 128 runs (167 atoms): 130 to 1,013 s each on 16 vCPUs (AMD EPYC, Intel Xeon).", "HSE06 single point in our DFT code, 4 runs (167 atoms): 500 to 757 s each on 16 vCPUs (AMD EPYC)."]}